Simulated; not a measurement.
{"formula": "CaPtZnSi2", "space_group": "I-4m2", "property": "orbital make-up of the electronic states", "method": {"name": "r²SCAN, with Löwdin's projections of the states", "program": "our DFT code", "known_error": "In our tests on 61 crystals, our DFT code and VASP agreed within 0.05 eV on a centre and 1 point on a share nine times in ten, but another choice of orbitals often changes a share by 10 to 60% of itself, and typically moves a centre by 0.1 eV, or by 0.3 for an early metal's d and 0.7 for a metal's p."}, "notes": ["Our DFT code projects the states on free atoms' orbitals, made orthogonal by Löwdin's method, and our own script averages over energy, so counts and shares are approximate.", "A shell's centre is the mean energy of the middle 80% of its filled states, over all its element's atoms, and its marks are the means around their 10% and 90% points. Its count includes its share of the bonds, so a formally empty shell has one too.", "In our tests against measurement (in arXiv:1505.05245 and arXiv:2007.11150), r²SCAN put the d states of Zn and Cd 1.6 to 3.2 eV too high.", "Energies are from the Fermi level, and states are counted down to −12 eV, or −17 for Zn 3d and Si 3p. A shell may have gaps between its marks, so its centre is a mean and needn't be a level. Weight in a distant band can pull a mark far out, and the centre too.", "Densities of states are of both spins, and are converged to about 5%, except beside narrow peaks and in dips. Those at the Fermi level are averaged over about 0.1 eV, so beside a steep edge they take in its tail.", "The rest of the states lies in shells that aren't named, such as most elements' outer s, or in no orbital, as between the atoms. Most metals' empty p shells aren't projected on, so their neighbours' counts and shares take in part of that weight.", "The empty d shell of Ca is projected on for the shares, and not for the counts.", "The d shell of Ca is wide enough to take in part of the neighbours' states, so its weight at the Fermi level can be too high.", "These states are calculated without spin–orbit coupling, which would split Pt 5d."], "structure": {"cell": {"a": 4.104, "c": 10.23}, "sites": [["Ca", "2a", 0, 0, 0], ["Pt", "2c", 0, 0.5, 0.25], ["Zn", "2d", 0, 0.5, 0.75], ["Si", "4e", 0, 0, 0.3849]], "relaxed_in": "r²SCAN", "starting_structure": "a calculated one from the Alexandria database"}, "values": {"filled_shells": {"Pt 5d": {"electrons_per_atom": 9.1, "centre_eV": -4.0, "lower_mark_eV": -5.9, "upper_mark_eV": -1.6}, "Zn 3d": {"electrons_per_atom": 9.9, "centre_eV": -7.85, "lower_mark_eV": -8.3, "upper_mark_eV": -7.2}, "Si 3p": {"electrons_per_atom": 3.5, "centre_eV": -3.61, "lower_mark_eV": -7.4, "upper_mark_eV": -0.7}}, "states_at_the_fermi_level_per_eV_per_atom": 0.28, "mean_states_per_eV_per_atom_in_ranges_from_the_fermi_level": {"−1.5 to 0 eV": 0.41, "−0.3 to 0 eV": 0.32, "0 to 0.3 eV": 0.26, "0 to 1.5 eV": 0.21}, "shares_at_the_fermi_level_percent": {"Si 3p": 44, "Pt 5d": 19, "Ca 3d": 19, "Zn 3d": 1, "the rest": 17}, "states_at_the_fermi_level_per_eV_per_atom_of_its_element": {"Ca 3d": 0.26, "Pt 5d": 0.26, "Zn 3d": 0.017, "Si 3p": 0.31}}, "ground_state": {"method": "r²SCAN", "program": "our DFT code", "energy_above_hull_meV_per_atom": 14, "magnetic_order": "none"}, "notes_on_the_results": {"notes": ["Within 1.5 eV of the Fermi level the density of states, per eV and atom and averaged over about 0.1 eV, is highest (0.47) at −0.85 eV. Within 1.5 eV of the Fermi level it is lowest (0.14) at +1.40 eV."]}, "run_times": {"this_property": ["Our DFT code, r²SCAN single point with density of states, 2 runs (5 atoms, 9×9×9 k-mesh, 17×17×17 k-mesh for the density of states): 41 to 43 s each on 4 vCPUs (AMD EPYC).", "Of these, the runs added for the analysis of the shells (methods run: r²SCAN) used 2.9 vCPU-minutes.", "Of these, the runs added for the analysis of the Fermi level (methods run: r²SCAN) used 2.7 vCPU-minutes.", "A calculation may also rest on runs that weren't added for it."]}}